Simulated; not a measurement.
{"fragment": "IrF", "formula": "IrF", "covered_by": "F*, 8 in the cell, or 5.1 a nm²", "face": "IrSi(011)", "about": "Part of a network of reactions for the thermal atomic layer deposition of IrSi on itself. The slab was cut from the crystal at rev-vdW-DF2's lattice (a = 5.556, b = 3.295, c = 6.265 Å), and is 7.4 Å thick, with its lowest 50% of atoms held and Si outermost. In rev-vdW-DF2 it had the lowest surface energy, by only 1 to 3%, of 38 endings of 9 low-index faces that aren't polar, each in its smallest cell, at chemical potentials midway between those of the film's equilibria with its two neighbouring solids. In rev-vdW-DF2's tests of this slab with Cl, CO and an adatom, a finer k-mesh than the energies' moved an energy of adsorption by up to 0.03 eV (1.6%), and more held layers by 0.07 eV (4.1%), where the percentages are of those energies' mean size.", "method": "Plane-wave PAW DFT in our DFT code. rev-vdW-DF2 made the structures and vibrations, from starts that learned potentials proposed, and r²SCAN+rVV10, optB88-vdW and RPBE are single points on those structures. optB88-vdW is close kin to rev-vdW-DF2, so their agreement shows little. RPBE has no dispersion, so it binds large fragments too weakly, to the slab and to each other. A star marks what is adsorbed. Energies are electronic, with no zero-point energy unless they say so. PET-MAD ran with D3 dispersion. The slab is Ir48Si48, with its lowest 48 atoms held, in a cell of 1.57 nm² by 22.5 Å, with a dipole correction. Its k-mesh is 2×2 shifted for structures and 2×2 shifted for energies, which are extrapolated from a Gaussian smearing of 0.2 eV. Each energy had a search for lower electronic states. rev-vdW-DF2's also tested for a magnet, and the other methods have spin only where it found one. In a bond or a structure the slab's atoms are marked (s) and the layer's (l), and z is from the slab's highest atom under the layer alone. Atoms count as bonded within 1.22 times the sum of their covalent radii plus 0.1 Å, and hollows of different stacking aren't told apart. Wavenumbers are with the slab held still, so by the reduced mass the stretch of a bond to one of its atoms is too low, by up to about half where that atom is much the lighter. The layer is held still too, so the stretch of a heavy atom's bond to one of its light atoms can be several times too low. The layer's copies are spectators, and whatever the equation names is added to them. Every structure has that same count, which stay whole on the slab but are arranged anew, and its energy is taken against the layer alone, as its own search arranged it, which needn't be the lowest way. What is added can squeeze the spectators into the rest of a small cell, which can cost more than on a wide face at this coverage. Only a metal atom that is added, bare or in a complex, may bond to spectators, and not if one of its ligands is their like. Any other bond to one counts as another species, and so as another step. Whether such a layer would form, or last at a process's temperature, isn't tested here.", "the_layer_alone_in_rev-vdW-DF2": {"copies_by_their_bonds": {"F to 1 Si": 8}}, "known_errors": ["Against 9 binding energies of H, O and small molecules on Ru, Rh and Ir, derived from measurements, the mean absolute error was 0.33 eV (29% of the mean size) in rev-vdW-DF2, 0.49 (43%) in r²SCAN+rVV10, 0.33 (29%) in optB88-vdW and 0.29 (25%) in RPBE. In rev-vdW-DF2, all of them were too strong. RPBE's error is mostly that of NH₃ and two alkanes, which it binds too weakly or not at all. In rev-vdW-DF2, 7 differences between them of over 0.2 eV (0.61 on average) were 25% off, and 100% had the right sign. So rev-vdW-DF2 missed our pass mark (0.2 eV and 25%, with differences under 50% off and 85% right in sign). Trends between faces are barely tested. No measured case had a halogen, a precursor or a large ligand, or was on Mo or a compound.", "In all 26 whole reactions that were checked against tabulated enthalpies (of metal halides, carbonyls and RuO₄), all four methods put the way from the gaseous precursor to the film too far uphill, by a mean 1.6 to 1.9 eV a molecule (47% to 57% of the mean size). Their spread doesn't show this error, and how it's shared among the steps is unknown.", "That check is of clean faces. Among spectators only two values were checked, water's binding among O on Ru and CO's barrier to burning among O on Rh (with 0.44 of a layer, against the measured 0.5), and the mean absolute error was 0.18 eV (20% of the mean size) in rev-vdW-DF2, 0.33 (37%) in r²SCAN+rVV10, 0.18 (21%) in optB88-vdW and 0.27 (30%) in RPBE. These are too few for a pass.", "A lower arrangement may exist. A fragment that is no step's reactant has seldom had such a start.", "Of 161 random states and tops on covered faces, a search twice as long from another seed found one lower by over 0.1 eV for 29 (18%), by 1.12 eV at most, and only a higher one for 25. It found one for 1 of the 2 that had none.", "In 14 random cases with no spin in the narrower cells, VASP's r²SCAN+rVV10 gave the saddles' heights over their two ends within 0.008 eV of this program's on average (1.0% of their mean size), and 0.04 eV at worst."], "search": "The learned potential PET-MAD relaxed 64 starts, and then 32 changes to the lowest. Some were set aside, as it bonded to a spectator (6 starts); it broke up (3 starts); a spectator rose out of contact with the slab (2 starts); one of the slab's atoms left its site (1 start). Another learned potential relaxed the lowest again. DFT relaxed 2 of the proposed structures.", "reaction": "Ir(solid) + HF(g) → IrF* + 0.5 H2(g)", "its_energy_eV": {"covered": {"rev-vdW-DF2": 0.98, "r²SCAN+rVV10": 1.06, "optB88-vdW": 0.78, "RPBE": 1.06, "range": "0.28 eV, 29% of their mean size (0.28 eV without RPBE)", "signs": "agree"}, "clean": {"rev-vdW-DF2": 0.63, "r²SCAN+rVV10": 0.68, "optB88-vdW": 0.46, "RPBE": 0.65}}, "rise_from_the_clean_face_eV": {"rev-vdW-DF2": 0.35, "r²SCAN+rVV10": 0.38, "optB88-vdW": 0.32, "RPBE": 0.41, "range": "0.09 eV, 25% of their mean size (0.06 eV without RPBE)", "signs": "agree"}, "in_rev-vdW-DF2": {"bonded": "Ir to 4 Ir and 2 Si", "bonded_on_the_clean_face": "Ir to 4 Ir and 2 Si", "bonds_to_the_slab_Å": {"Ir1–Si(s)": [2.33, 2.4], "Ir1–Ir(s)": [2.57, 2.65, 2.81, 3.02]}, "own_bonds_Å": {"Ir1–F2": 1.9}, "bader_charge_e": -0.85, "bader_charges_e": {"Ir1": -0.32, "F2": -0.53}, "work_function_eV": {"the_layer_alone": 6.68, "with_it": 6.8}, "wavenumbers_cm-1": "57 92 126 132 156 591", "to_the_nearest_spectators_Å": ["F2–F(l) 3.10", "Ir1–F(l) 3.18", "F2–F(l) 3.95"], "structure_Å": "Ir1 0.00 0.00 0.55; F2 -0.87 0.44 2.18; Si(s) -0.23 0.17 -1.83; Ir(s) 1.79 1.31 -0.89; Ir(s) -2.55 -0.12 -1.07; Ir(s) -0.53 -2.10 -0.84; Ir(s) -0.84 2.35 -0.74; Si(s) 1.95 -1.26 0.42; F(l) -3.36 2.21 1.64; F(l) 2.41 -1.54 1.94; F(l) -4.32 -1.39 1.62"}, "notes_on_the_results": {"doubts": ["IrF*, with the layer, moves an atom of the slab by about 0.89 Å, so it doesn't simply lie on the face as that was cut."]}, "run_times": ["a search for a fragment's layers with the learned potential PET-MAD (120 atoms): 2,787 s on 16 vCPUs (AMD EPYC).", "anneals by molecular dynamics, and relaxations with a learned potential, and not DFT (104 atoms): 129 s on one shared H100.", "relaxations with a learned potential, and not DFT, 2 runs (104 to 106 atoms): 1 to 2 s each on one shared H100.", "rev-vdW-DF2 relaxation of a slab in our DFT code, 4 runs (104 to 106 atoms): 118 to 529 s each on 16 vCPUs (AMD EPYC, Intel Xeon).", "rev-vdW-DF2 single point on a slab in our DFT code, with a search for lower electronic states, 3 runs (104 to 106 atoms): 74 to 324 s each on 16 vCPUs (AMD EPYC, Intel Xeon).", "a search for a fragment's poses with the learned potential PET-MAD (98 atoms): 128 s on 16 vCPUs (AMD EPYC).", "a search for a fragment's poses among spectators with the learned potential PET-MAD (106 atoms): 467 s on 16 vCPUs (Intel Xeon).", "r²SCAN+rVV10 single point on a slab in our DFT code, with a search for lower electronic states, 2 runs (104 to 106 atoms): 170 to 322 s each on 16 vCPUs (AMD EPYC, Intel Xeon).", "optB88-vdW single point on a slab in our DFT code, with a search for lower electronic states, 2 runs (104 to 106 atoms): 47 to 51 s each on 16 vCPUs (AMD EPYC, Intel Xeon).", "RPBE single point on a slab in our DFT code, with a search for lower electronic states, 2 runs (104 to 106 atoms): 49 to 54 s each on 16 vCPUs (AMD EPYC, Intel Xeon).", "rev-vdW-DF2 force constants of an adsorbate by finite differences in our DFT code (106 atoms): 387 s on 16 vCPUs (Intel Xeon)."]}